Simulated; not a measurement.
{"formula": "SrTiO3", "space_group": "P2_1/m", "property": "band gap's change with temperature", "method": {"name": "the non-adiabatic theory of Allen, Heine and Cardona, with r²SCAN's electrons and harmonic phonons from displaced atoms in a supercell", "program": "VASP 6.6.1, with our DFT code for the Born charges and the electronic permittivity; UPET 0.3.1 for the learned potentials; phonopy 4.13.0 to test the phonons; and our own scripts for the force constants, the longest polar waves and Fröhlich's estimate", "known_error": "In our tests on tetrahedral group IV, III–V and II–VI semiconductors, 12 slopes near 300 K were typically 12% off measurement, mostly too gentle, and 15 zero-point shifts 40% off (most against the values in Miglio et al., arXiv:2011.12765), mostly too large in size, but other crystals may err far more: in LiH the method missed nearly all of the gap's measured fall from 0 to 300 K."}, "notes": ["Each shift, and each change of the cell, is from the static crystal, whose atoms are at rest. A band edge's shift is positive upward in energy. The edges' wave vectors are the ground state's, and a real or warm crystal may order its valleys otherwise. Excitons, spin–orbit coupling and the phonons' anharmonicity are left out.", "The phonons were calculated in one supercell, of 120 atoms and with one wave vector for its electrons, and interpolated to a mesh of 16×24×12, with a correction for longer polar waves.", "A broadening of the levels by 20 meV leaves the polar phonons' part of the slope unsure by about 20%, and usually too steep.", "Fröhlich's binding, αħω, is what the field of the polar phonons alone would give a carrier at its band edge, and is only for comparison. Its mass is the square of the mean of √m over directions and over the edge's bands, a polar phonon's energy from the edge.", "A band edge's k is in the reciprocal vectors of the cell that is given.", "The remaining notes are on the crystal's structure and ground state.", "In a wide-gap oxide of Ti, V, Nb, Ta, Mo or W, the gap in r²SCAN is typically 0 to 15% below the measured edge of absorption, by our tests."], "caution": "Some of these results are doubtful; see the notes after them.", "values": {"slope_at_300_K_meV_per_K": null, "zero_point_shift_meV": null, "shift_at_300_K_meV": null, "change_from_0_to_300_K_meV": null, "band_gap_at_300_K_in_r²SCAN_eV": null, "by_vibrations_at_a_fixed_lattice": {"slope_at_300_K_meV_per_K": -1.08, "zero_point_shift_meV": -797, "shift_at_300_K_meV": -968}, "valence_edge_at_a_fixed_lattice": {"at": "a point near k = (0.48, 0.34, 0.01)", "slope_at_300_K_meV_per_K": 0.51, "zero_point_shift_meV": 337, "shift_at_300_K_meV": 423}, "conduction_edge_at_a_fixed_lattice": {"at": "Γ", "slope_at_300_K_meV_per_K": -0.57, "zero_point_shift_meV": -460, "shift_at_300_K_meV": -545}, "frohlich_coupling": {"hole": 4.9, "electron": 7.0}, "frohlich_binding_meV": {"hole": 313, "electron": 435}, "frohlich_mass_m_e": {"hole": 2.8, "electron": 5.4}, "mean_electronic_permittivity": 3.4, "mean_static_permittivity": 9.8, "mean_polar_phonon_meV": 63, "mean_phonon_meV": 43, "rms_displacement_along_one_axis_pm": {"O": {"0 K": 6.2, "300 K": 10.6}, "Ti": {"0 K": 3.9, "300 K": 7.5}, "Sr": {"0 K": 4.1, "300 K": 9.1}}}, "measured": ["Measured on SrTiO3 (perovskite, Pm-3m): electronic permittivity 5.2.", "Measured on SrTiO3 (Pm-3m): electronic permittivity 6.2 (square of refractive index).", "Measured on SrTiO3 (Pm-3m): electronic permittivity 6.1 (refractive index squared).", "Measured on SrTiO3 (perovskite, Pm-3m): static permittivity 300 (298 K).", "Measured on SrTiO3 (cubic, Pm-3m): static permittivity 300.", "Measured on SrTiO3 (Pm-3m): static permittivity 310 (293 K)."], "structure": {"cell": {"a": 5.807, "b": 3.863, "c": 7.85, "beta": 111.88}, "sites": [["Sr", "2e", 0.0531, 0.25, 0.3073], ["Ti", "2e", 0.4811, 0.25, 0.8385], ["O", "2e", 0.1928, 0.25, 0.6422], ["O", "2e", 0.5648, 0.25, 0.1097], ["O", "2e", 0.7456, 0.25, 0.7814]], "relaxed_in": "r²SCAN", "starting_structure": "a calculated one from the Open Quantum Materials Database"}, "ground_state": {"method": "r²SCAN", "program": "our DFT code", "energy_above_hull_meV_per_atom": 82, "band_gap_eV": 4.49, "magnetic_order": "none"}, "notes_on_the_results": {"notes": ["Relaxed again for the vibrations, in the same cell, the atoms move by up to 0.01 Å.", "The thermal expansion is left out, since in the learned potential PET-OMAD, which relaxes the structure in place of DFT, some modes change so steeply with strain that the approximation fails by 300 K, as it does near a soft mode or in a very anharmonic crystal.", "Taken at face value it gives a mean linear coefficient of 2.3 × 10⁻⁶/K.", "Without the expansion there are no totals, and the values at a fixed lattice aren't those of a real crystal.", "Halving that mesh moves the shifts at 0 and 300 K by 1 and 1 meV, and the slope by 0.00 meV/K.", "An electron couples so strongly that it may well trap itself, which this theory leaves out.", "In a first supercell, of 80 atoms, a phonon branch came out imaginary or nearly so between the calculated wave vectors, so the run was repeated in one of 120 atoms, whose result this is.", "In the first supercell the gap's shifts at a fixed lattice, at 0 and 300 K, were −794 and −966 meV, with a slope of −1.084 meV/K, and may be far off.", "In VASP's runs for the vibrations, the gap between the wave vectors of the ground state's edges is 4.48 eV before any shift.", "The remaining notes are on the crystal's structure and ground state.", "The crystal lies 82 meV per atom above another structure of this formula, one from the Materials Project in space group I4/mcm."]}, "run_times": {"this_property": ["Our DFT code, r²SCAN single point (10 atoms, 60 k-points): 5 s on 4 vCPUs (AMD EPYC).", "Our DFT code, r²SCAN DFPT permittivity and Born charges with their ground state (10 atoms, 60 k-points, further k-points of its own for the field's response): 10 s on 16 vCPUs (AMD EPYC).", "The learned potential PET-OMAD, relaxation, and quasi-harmonic phonons in supercells (10-atom unit cell): 1.9 min on 4 vCPUs (AMD EPYC).", "Our DFT code, r²SCAN single point with band energies, 5 runs (10 atoms, 60 k-points): from 5 s to 7 s (both of those: bands at 8 k-points) on 4 vCPUs (AMD EPYC), summing to 33 s."]}}